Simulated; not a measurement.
{"formula": "ZnSO4·H2O", "space_group": "C2/c", "property": "shifts of the vibrations at Γ with pressure", "method": {"name": "harmonic modes at Γ, from force constants by perturbation theory in r²SCAN, in cells with 2% less and more volume, with the shape and atoms relaxed", "program": "The DFT code, with our own scripts for the modes and their slopes", "known_error": "In our tests on 14 insulators without moments, half of 62 measured slopes, all under 10 cm⁻¹ per GPa, were met within 0.4, and nine in ten within 1.1."}, "notes": ["A Grüneisen parameter is −d ln ν/d ln V, and a slope is that times the frequency over the bulk modulus, both at zero pressure and 0 K.", "In our tests, two codes' Grüneisen parameters differed by up to 0.15 for lines above 170 cm⁻¹, and mostly by up to 0.4 for those from 90 to 150, and none under 90 was compared. For a line near 90 cm⁻¹ that pressure softens fast, they were −5.9 and −4.4.", "Polar modes are taken at their transverse frequencies.", "The cell's angles change too, so the axes' changes needn't add up to the volume's.", "The remaining notes are on the crystal's structure and ground state.", "The gap in r²SCAN is typically 20 to 30% too narrow, by our tests."], "structure": {"cell": {"a": 6.822, "b": 7.713, "c": 7.497, "beta": 116.1}, "sites": [["Zn", "4c", 0.25, 0.25, 0], ["H", "8f", 0.0878, 0.0415, 0.7056], ["S", "4e", 0, 0.4103, 0.25], ["O", "4e", 0, 0.8837, 0.25], ["O", "8f", 0.0179, 0.3016, 0.0968], ["O", "8f", 0.1975, 0.4771, 0.8408]], "relaxed_in": "r²SCAN", "starting_structure": "a measured one from the Crystallography Open Database"}, "values": {"highest_mode_slope_cm-1_per_GPa": -9.2, "highest_mode_gruneisen_parameter": -0.16, "least_gruneisen_parameter_of_modes_from_50_cm-1": -3.3, "modes": [{"frequency_cm-1": 60, "symmetry": "Bg", "allowed_in": "Raman", "gruneisen_parameter": -3.3, "slope_cm-1_per_GPa": -3.5, "kinetic_energy_and_motion": "O 89%; turns SO₄ groups"}, {"frequency_cm-1": 97, "symmetry": "Au", "allowed_in": "infrared", "gruneisen_parameter": -1.1, "slope_cm-1_per_GPa": -1.9, "kinetic_energy_and_motion": "O 52%, Zn 45%"}, {"frequency_cm-1": 102, "symmetry": "Bu", "allowed_in": "infrared", "gruneisen_parameter": 0.3, "slope_cm-1_per_GPa": 0.5, "kinetic_energy_and_motion": "O 56%, Zn 40%"}, {"frequency_cm-1": 116, "symmetry": "Bg", "allowed_in": "Raman", "gruneisen_parameter": 0.9, "slope_cm-1_per_GPa": 1.9, "kinetic_energy_and_motion": "O 79%, S 20%; shifts SO₄ groups"}, {"frequency_cm-1": 122, "symmetry": "Ag", "allowed_in": "Raman", "gruneisen_parameter": 1.8, "slope_cm-1_per_GPa": 4.0, "kinetic_energy_and_motion": "O 76%, S 24%; shifts SO₄ groups"}, {"frequency_cm-1": 131, "symmetry": "Bu", "allowed_in": "infrared", "gruneisen_parameter": 0.9, "slope_cm-1_per_GPa": 2.1, "kinetic_energy_and_motion": "O 56%, Zn 38%"}, {"frequency_cm-1": 145, "symmetry": "Bu", "allowed_in": "infrared", "gruneisen_parameter": 0.2, "slope_cm-1_per_GPa": 0.5, "kinetic_energy_and_motion": "Zn 63%, O 35%"}, {"frequency_cm-1": 167, "symmetry": "Au", "allowed_in": "infrared", "gruneisen_parameter": 0.8, "slope_cm-1_per_GPa": 2.3, "kinetic_energy_and_motion": "Zn 76%, O 21%"}, {"frequency_cm-1": 183, "symmetry": "Bg", "allowed_in": "Raman", "gruneisen_parameter": 0.58, "slope_cm-1_per_GPa": 1.9, "kinetic_energy_and_motion": "O 73%, S 20%; shifts SO₄ groups"}, {"frequency_cm-1": 185, "symmetry": "Au", "allowed_in": "infrared", "gruneisen_parameter": 0.32, "slope_cm-1_per_GPa": 1.0, "kinetic_energy_and_motion": "Zn 64%, O 32%"}, {"frequency_cm-1": 198, "symmetry": "Bu", "allowed_in": "infrared", "gruneisen_parameter": 0.26, "slope_cm-1_per_GPa": 0.9, "kinetic_energy_and_motion": "Zn 48%, O 35%"}, {"frequency_cm-1": 216, "symmetry": "Bg", "allowed_in": "Raman", "gruneisen_parameter": 0.68, "slope_cm-1_per_GPa": 2.6, "kinetic_energy_and_motion": "O 96%; turns SO₄ groups"}, {"frequency_cm-1": 230, "symmetry": "Ag", "allowed_in": "Raman", "gruneisen_parameter": 1.03, "slope_cm-1_per_GPa": 4.2, "kinetic_energy_and_motion": "O 93%; turns SO₄ groups"}, {"frequency_cm-1": 246, "symmetry": "Bg", "allowed_in": "Raman", "gruneisen_parameter": 2.0, "slope_cm-1_per_GPa": 8.7, "kinetic_energy_and_motion": "O 77%, H 18%; shifts H₂O groups"}, {"frequency_cm-1": 254, "symmetry": "Au", "allowed_in": "infrared", "gruneisen_parameter": 1.13, "slope_cm-1_per_GPa": 5.1, "kinetic_energy_and_motion": "Zn 56%, O 39%; stretches Zn–O"}, {"frequency_cm-1": 270, "symmetry": "Bu", "allowed_in": "infrared", "gruneisen_parameter": 1.78, "slope_cm-1_per_GPa": 8.5, "kinetic_energy_and_motion": "O 66%"}, {"frequency_cm-1": 275, "symmetry": "Bu", "allowed_in": "infrared", "gruneisen_parameter": 1.17, "slope_cm-1_per_GPa": 5.7, "kinetic_energy_and_motion": "O 84%; turns SO₄ groups"}, {"frequency_cm-1": 287, "symmetry": "Ag", "allowed_in": "Raman", "gruneisen_parameter": 1.14, "slope_cm-1_per_GPa": 5.8, "kinetic_energy_and_motion": "O 89%; shifts H₂O groups"}, {"frequency_cm-1": 318, "symmetry": "Au", "allowed_in": "infrared", "gruneisen_parameter": 1.49, "slope_cm-1_per_GPa": 8.4, "kinetic_energy_and_motion": "O 73%, Zn 19%; shifts H₂O groups"}, {"frequency_cm-1": 328, "symmetry": "Bu", "allowed_in": "infrared", "gruneisen_parameter": 2.28, "slope_cm-1_per_GPa": 13.2, "kinetic_energy_and_motion": "O 85%; shifts H₂O groups"}, {"frequency_cm-1": 331, "symmetry": "Bg", "allowed_in": "Raman", "gruneisen_parameter": 1.83, "slope_cm-1_per_GPa": 10.7, "kinetic_energy_and_motion": "O 85%; shifts H₂O groups"}, {"frequency_cm-1": 413, "symmetry": "Ag", "allowed_in": "Raman", "gruneisen_parameter": 0.22, "slope_cm-1_per_GPa": 1.6, "kinetic_energy_and_motion": "O 99%; bends SO₄ groups"}, {"frequency_cm-1": 420, "symmetry": "Au", "allowed_in": "infrared", "gruneisen_parameter": 0.3, "slope_cm-1_per_GPa": 2.2, "kinetic_energy_and_motion": "O 99%; bends SO₄ groups"}, {"frequency_cm-1": 501, "symmetry": "Ag", "allowed_in": "Raman", "gruneisen_parameter": 0.43, "slope_cm-1_per_GPa": 3.8, "kinetic_energy_and_motion": "O 98%; bends SO₄ groups"}, {"frequency_cm-1": 526, "symmetry": "Au", "allowed_in": "infrared", "gruneisen_parameter": 0.48, "slope_cm-1_per_GPa": 4.4, "kinetic_energy_and_motion": "O 96%; bends SO₄ groups"}, {"frequency_cm-1": 584, "symmetry": "Bg", "allowed_in": "Raman", "gruneisen_parameter": 0.15, "slope_cm-1_per_GPa": 1.6, "kinetic_energy_and_motion": "O 47%, H 39%"}, {"frequency_cm-1": 585, "symmetry": "Bu", "allowed_in": "infrared", "gruneisen_parameter": 0.08, "slope_cm-1_per_GPa": 0.8, "kinetic_energy_and_motion": "O 54%, H 24%, S 22%; bends SO₄ groups"}, {"frequency_cm-1": 597, "symmetry": "Bu", "allowed_in": "infrared", "gruneisen_parameter": 0.21, "slope_cm-1_per_GPa": 2.2, "kinetic_energy_and_motion": "O 65%, S 22%; bends SO₄ groups"}, {"frequency_cm-1": 610, "symmetry": "Bg", "allowed_in": "Raman", "gruneisen_parameter": 0.19, "slope_cm-1_per_GPa": 2.1, "kinetic_energy_and_motion": "O 77%, S 23%; bends SO₄ groups"}, {"frequency_cm-1": 611, "symmetry": "Au", "allowed_in": "infrared", "gruneisen_parameter": 0.22, "slope_cm-1_per_GPa": 2.4, "kinetic_energy_and_motion": "O 77%, S 22%; bends SO₄ groups"}, {"frequency_cm-1": 615, "symmetry": "Ag", "allowed_in": "Raman", "gruneisen_parameter": 0.26, "slope_cm-1_per_GPa": 2.9, "kinetic_energy_and_motion": "O 79%, S 21%; bends SO₄ groups"}, {"frequency_cm-1": 689, "symmetry": "Bg", "allowed_in": "Raman", "gruneisen_parameter": 0.34, "slope_cm-1_per_GPa": 4.1, "kinetic_energy_and_motion": "O 50%, H 43%"}, {"frequency_cm-1": 691, "symmetry": "Bu", "allowed_in": "infrared", "gruneisen_parameter": 0.39, "slope_cm-1_per_GPa": 4.7, "kinetic_energy_and_motion": "H 48%, O 44%"}, {"frequency_cm-1": 895, "symmetry": "Bu", "allowed_in": "infrared", "gruneisen_parameter": 0.08, "slope_cm-1_per_GPa": 1.3, "kinetic_energy_and_motion": "H 76%, O 20%; turns H₂O groups"}, {"frequency_cm-1": 948, "symmetry": "Au", "allowed_in": "infrared", "gruneisen_parameter": 0.3, "slope_cm-1_per_GPa": 5.0, "kinetic_energy_and_motion": "H 98%; turns H₂O groups"}, {"frequency_cm-1": 952, "symmetry": "Bg", "allowed_in": "Raman", "gruneisen_parameter": 0.21, "slope_cm-1_per_GPa": 3.5, "kinetic_energy_and_motion": "H 88%; turns H₂O groups"}, {"frequency_cm-1": 980, "symmetry": "Ag", "allowed_in": "Raman", "gruneisen_parameter": 0.36, "slope_cm-1_per_GPa": 6.2, "kinetic_energy_and_motion": "H 88%; turns H₂O groups"}, {"frequency_cm-1": 997, "symmetry": "Au", "allowed_in": "infrared", "gruneisen_parameter": 0.23, "slope_cm-1_per_GPa": 4.0, "kinetic_energy_and_motion": "O 94%; stretches S–O"}, {"frequency_cm-1": 1002, "symmetry": "Ag", "allowed_in": "Raman", "gruneisen_parameter": 0.24, "slope_cm-1_per_GPa": 4.3, "kinetic_energy_and_motion": "O 82%; stretches S–O"}, {"frequency_cm-1": 1057, "symmetry": "Bg", "allowed_in": "Raman", "gruneisen_parameter": 0.25, "slope_cm-1_per_GPa": 4.6, "kinetic_energy_and_motion": "O 53%, S 45%; stretches S–O antisymmetrically"}, {"frequency_cm-1": 1078, "symmetry": "Bu", "allowed_in": "infrared", "gruneisen_parameter": 0.3, "slope_cm-1_per_GPa": 5.8, "kinetic_energy_and_motion": "O 49%, S 39%; stretches S–O antisymmetrically"}, {"frequency_cm-1": 1079, "symmetry": "Ag", "allowed_in": "Raman", "gruneisen_parameter": 0.24, "slope_cm-1_per_GPa": 4.6, "kinetic_energy_and_motion": "O 62%, S 37%; stretches S–O antisymmetrically"}, {"frequency_cm-1": 1111, "symmetry": "Au", "allowed_in": "infrared", "gruneisen_parameter": 0.18, "slope_cm-1_per_GPa": 3.5, "kinetic_energy_and_motion": "O 60%, S 40%; stretches S–O antisymmetrically"}, {"frequency_cm-1": 1155, "symmetry": "Bu", "allowed_in": "infrared", "gruneisen_parameter": 0.25, "slope_cm-1_per_GPa": 5.2, "kinetic_energy_and_motion": "O 55%, S 43%; stretches S–O antisymmetrically"}, {"frequency_cm-1": 1192, "symmetry": "Bg", "allowed_in": "Raman", "gruneisen_parameter": 0.22, "slope_cm-1_per_GPa": 4.6, "kinetic_energy_and_motion": "O 54%, S 43%; stretches S–O antisymmetrically"}, {"frequency_cm-1": 1566, "symmetry": "Ag", "allowed_in": "Raman", "gruneisen_parameter": -0.25, "slope_cm-1_per_GPa": -6.8, "kinetic_energy_and_motion": "H 94%; bends H₂O groups"}, {"frequency_cm-1": 1581, "symmetry": "Au", "allowed_in": "infrared", "gruneisen_parameter": -0.21, "slope_cm-1_per_GPa": -5.9, "kinetic_energy_and_motion": "H 93%; bends H₂O groups"}, {"frequency_cm-1": 3287, "symmetry": "Ag", "allowed_in": "Raman", "gruneisen_parameter": -0.17, "slope_cm-1_per_GPa": -10.1, "kinetic_energy_and_motion": "H 96%; stretches O–H symmetrically"}, {"frequency_cm-1": 3295, "symmetry": "Bu", "allowed_in": "infrared", "gruneisen_parameter": -0.24, "slope_cm-1_per_GPa": -14.1, "kinetic_energy_and_motion": "H 92%; stretches O–H antisymmetrically"}, {"frequency_cm-1": 3299, "symmetry": "Bg", "allowed_in": "Raman", "gruneisen_parameter": -0.24, "slope_cm-1_per_GPa": -13.8, "kinetic_energy_and_motion": "H 92%; stretches O–H antisymmetrically"}, {"frequency_cm-1": 3302, "symmetry": "Au", "allowed_in": "infrared", "gruneisen_parameter": -0.16, "slope_cm-1_per_GPa": -9.2, "kinetic_energy_and_motion": "H 96%; stretches O–H symmetrically"}], "bulk_modulus_GPa": 57, "percent_change_of_axes_for_1_percent_of_volume": {"a": 0.13, "b": 0.38, "c": 0.3}}, "ground_state": {"method": "r²SCAN", "program": "dft", "energy_above_hull_meV_per_atom": 0, "magnetic_order": "none"}, "notes_on_the_results": {"notes": ["A separate calculation of its harmonic spectrum, by frozen waves, found no imaginary mode at its own wavevectors."]}, "run_times": {"this_property": ["r²SCAN relaxation in a fixed cell, 9 runs (18 atoms, 243 k-points): from 9 s (2 steps) to 28 s (6 steps) on 16 vCPUs (AMD EPYC), summing to 2.6 min.", "r²SCAN DFPT Γ-point phonons with their ground state, 3 runs (18 atoms, 63 k-points): 27 to 33 s each on 16 vCPUs (Intel Xeon), summing to 88 s.", "Together these used 66 vCPU-minutes."]}}